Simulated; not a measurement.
{"formula": "Ba2Bi3", "space_group": "Immm", "property": "phonon-limited electrical resistivity", "method": {"name": "An attempt at harmonic phonons and their coupling to the electrons by linear response in r²SCAN, without spin–orbit coupling", "program": "dft", "known_error": "In our tests, several metals that have been made had an imaginary phonon in PBEsol, and of the 48 that didn't, three had one in r²SCAN."}, "notes": ["The second relaxation and the linear response have no dispersion forces."], "caution": "The crystal's structure or ground state is in some doubt; see the notes after the results.", "values": {"resistivity_300K_microohm_cm": null}, "structure": {"cell": {"a": 4.79, "b": 7.908, "c": 10.165}, "sites": [["Ba", "4i", 0, 0, 0.2766], ["Bi", "2b", 0, 0.5, 0.5], ["Bi", "4g", 0, 0.2955, 0]], "relaxed_in": "r²SCAN+rVV10", "starting_structure": "a measured one from the Crystallography Open Database"}, "ground_state": {"method": "r²SCAN+rVV10", "program": "dft", "energy_above_hull_meV_per_atom": 0, "magnetic_order": "none"}, "notes_on_the_results": {"notes": ["No value is given. In r²SCAN it has an imaginary harmonic phonon, of 2.7i meV at q = (0.5, 0, 0.5) in the reciprocal axes of the cell that is given. The crystal may distort, or be held by its atoms' own motion, or the functional may be wrong. A mode this small can also come from too few k-points. In that phonon, Bi has 86% of the atoms' mean square displacement and Ba 14%. That displacement is 57% along a and 33% along b. Of the mean square motion between Bi and its nearest neighbours (Bi), 94% is along the bonds and the rest across them. The run stops at the first phonon past about 2.5i meV, so any that it hadn't reached may be more strongly imaginary. For the linear response, the crystal was first relaxed again in r²SCAN, where its volume is 2.2% larger. Spin–orbit coupling is left out, which may matter with Bi.", "The remaining notes are on the crystal's structure and ground state.", "Learned potentials relaxed some other structures of this formula and put them higher, and DFT didn't calculate them, so one may still be lower."]}, "run_times": {"this_property": ["r²SCAN single point (5 atoms, 45 k-points): 5 s on 4 vCPUs (AMD EPYC).", "r²SCAN relaxation (5 atoms, 192 k-points, 5 steps): 18 s on 4 vCPUs (AMD EPYC).", "r²SCAN relaxation (5 atoms, 540 k-points, 4 steps): 11 s on 16 vCPUs (AMD EPYC).", "r²SCAN DFPT electron–phonon coupling with its ground state, Boltzmann resistivity and Eliashberg equations, stopped early after an imaginary phonon (5 atoms, 432 k-points, 16-point q-mesh): 25 min on 60 vCPUs (Intel Xeon).", "Together these used 25 vCPU-hours."]}}